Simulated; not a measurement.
{"formula": "FeNi4Pd", "space_group": "C2/m", "property": "band gap", "method": {"name": "HSE06, without phonons or spin–orbit coupling", "program": "dft", "known_error": "In our tests HSE06 closed several narrow gaps, of up to 0.3 eV, and an optical one of 0.75 eV. A zero can also be false where the real crystal has a lower symmetry."}, "notes": ["The remaining notes are on the crystal's structure and ground state.", "r²SCAN puts the magnetic metals Cr, Fe and Co too low in energy beside many of their compounds, so one that has been made can seem unstable, most of all where that element is among its competing phases.", "r²SCAN can give a metal moments that are too large, or that the real one lacks, and can choose the wrong order."], "structure": {"cell": {"a": 8.023, "b": 3.566, "c": 5.114, "beta": 108.72}, "sites": [["Fe", "2a", 0, 0, 0], ["Ni", "4i", 0.3277, 0, 0.1583], ["Ni", "4i", 0.336, 0, 0.6775], ["Pd", "2c", 0, 0, 0.5]], "relaxed_in": "r²SCAN", "starting_structure": "a calculated one from the Alexandria database"}, "values": {"band_gap_eV": 0.0}, "ground_state": {"method": "r²SCAN", "program": "dft", "energy_above_hull_meV_per_atom": 51, "band_gap_eV": 0.0, "magnetic_order": "ferromagnetic"}, "notes_on_the_results": {"notes": ["Neither spin has a gap at the Fermi level in HSE06."]}, "run_times": {"this_property": ["HSE06 single point with band energies (6 atoms, 240 k-points, bands at 10 k-points, spin-polarised): 63 s on 16 vCPUs (AMD EPYC).", "HSE06 single point (6 atoms, 240 k-points, spin-polarised): 44 s on 16 vCPUs (AMD EPYC).", "Together these used 29 vCPU-minutes."]}}